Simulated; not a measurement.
{"formula": "MnFe3(PO4)4", "space_group": "Pm", "property": "band gap", "method": {"name": "HSE06, without phonons or spin–orbit coupling", "program": "dft", "known_error": "In our tests on 44 magnetic insulators of 3d metals, HSE06 missed the measured gap, mostly an edge of absorption, by 0.7 eV on average, and was usually too wide."}, "notes": ["Whether the gap is direct is judged in the zone of the magnetic cell, which is twice as large as the crystal's primitive cell and folds its bands.", "Excitations within a partly filled d shell can absorb light far below this gap.", "The remaining notes are on the crystal's structure and ground state.", "r²SCAN+U can choose the wrong magnetic order, or give one to a crystal that really has none."], "values": {"band_gap_eV": 2.9, "gap_type": "direct", "least_direct_gap_eV": 2.9, "sizes_of_the_largest_moments_within_atomic_spheres_μB": {"Fe": 4.03, "Mn": 3.28}}, "structure": {"cell": {"a": 4.802, "b": 5.84, "c": 9.797, "beta": 90.54}, "sites": [["Mn", "1a", 0.0197, 0, 0.0001], ["Fe", "1a", 0.3985, 0, 0.5072], ["Fe", "1b", 0.5016, 0.5, 0.0589], ["Fe", "1b", 0.8994, 0.5, 0.556], ["P", "1a", 0.5484, 0, 0.1845], ["P", "1a", 0.8505, 0, 0.6887], ["P", "1b", 0.0483, 0.5, 0.8755], ["P", "1b", 0.3426, 0.5, 0.3757], ["O", "1a", 0.1609, 0, 0.6647], ["O", "1a", 0.232, 0, 0.1595], ["O", "1a", 0.5978, 0, 0.3378], ["O", "1a", 0.7916, 0, 0.8415], ["O", "1b", 0.1087, 0.5, 0.724], ["O", "1b", 0.2793, 0.5, 0.2243], ["O", "1b", 0.6541, 0.5, 0.4012], ["O", "1b", 0.7388, 0.5, 0.9005], ["O", "2c", 0.1999, 0.2968, 0.9492], ["O", "2c", 0.1974, 0.2956, 0.4509], ["O", "2c", 0.6911, 0.2066, 0.1139], ["O", "2c", 0.7007, 0.2039, 0.6148]], "relaxed_in": "r²SCAN+U (U = 1.7 eV on Mn and 2.5 eV on Fe)", "starting_structure": "a calculated one from the Materials Project"}, "ground_state": {"method": "r²SCAN+U", "program": "dft", "energy_above_hull_meV_per_atom": 7, "band_gap_eV": 1.52, "magnetic_order": "antiferromagnetic"}, "run_times": {"this_property": ["HSE06 single point with band energies (48 atoms, 18 k-points, bands at 7 k-points, spin-polarised): 2.4 min on 32 vCPUs (Intel Xeon)."]}}